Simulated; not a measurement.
{"formula": "TaPd5Pt2", "space_group": "Pbam", "property": "orbital make-up of the electronic states", "method": {"name": "r²SCAN, with Löwdin's projections of the states", "program": "our DFT code", "known_error": "In our tests on 61 crystals, our DFT code and VASP agreed within 0.05 eV on a centre and 1 point on a share nine times in ten, but another choice of orbitals often changes a share by 10 to 60% of itself, and typically moves a centre by 0.1 eV, or by 0.3 for an early metal's d and 0.7 for a metal's p."}, "notes": ["Our DFT code projects the states on free atoms' orbitals, made orthogonal by Löwdin's method, and our own script averages over energy, so counts and shares are approximate.", "A shell's centre is the mean energy of the middle 80% of its filled states, over all its element's atoms, and its marks are the means around their 10% and 90% points. Its count includes its share of the bonds, so a formally empty shell has one too.", "Energies are from the Fermi level, and states are counted down to −12 eV, or −17 for Ta 5d. A shell may have gaps between its marks, so its centre is a mean and needn't be a level. Weight in a distant band can pull a mark far out, and the centre too.", "Densities of states are of both spins, and are converged to about 5%, except beside narrow peaks and in dips. Those at the Fermi level are averaged over about 0.1 eV, so beside a steep edge they take in its tail.", "The rest of the states lies in shells that aren't named, such as most elements' outer s, or in no orbital, as between the atoms. Most metals' empty p shells aren't projected on, so their neighbours' counts and shares take in part of that weight.", "These states are calculated without spin–orbit coupling, which would split Pt 5d and Ta 5d."], "structure": {"cell": {"a": 5.589, "b": 11.133, "c": 3.904}, "sites": [["Ta", "2a", 0, 0, 0], ["Pd", "2c", 0, 0.5, 0], ["Pd", "4g", 0.0029, 0.2445, 0], ["Pd", "4h", 0.2475, 0.6253, 0.5], ["Pt", "4h", 0.2422, 0.8802, 0.5]], "relaxed_in": "r²SCAN", "starting_structure": "a calculated one from the Open Quantum Materials Database"}, "values": {"filled_shells": {"Ta 5d": {"electrons_per_atom": 3.6, "centre_eV": -3.66, "lower_mark_eV": -5.7, "upper_mark_eV": -1.0}, "Pd 4d": {"electrons_per_atom": 9.3, "centre_eV": -2.93, "lower_mark_eV": -5.2, "upper_mark_eV": -0.8}, "Pt 5d": {"electrons_per_atom": 9.0, "centre_eV": -3.37, "lower_mark_eV": -5.4, "upper_mark_eV": -0.9}}, "states_at_the_fermi_level_per_eV_per_atom": 0.65, "mean_states_per_eV_per_atom_in_ranges_from_the_fermi_level": {"−1.5 to 0 eV": 1.21, "−0.3 to 0 eV": 0.78, "0 to 0.3 eV": 0.46, "0 to 1.5 eV": 0.47}, "shares_at_the_fermi_level_percent": {"Pd 4d": 50, "Pt 5d": 25, "Ta 5d": 10, "the rest": 15}, "states_at_the_fermi_level_per_eV_per_atom_of_its_element": {"Ta 5d": 0.5, "Pd 4d": 0.53, "Pt 5d": 0.67}}, "ground_state": {"method": "r²SCAN", "program": "our DFT code", "energy_above_hull_meV_per_atom": 5, "magnetic_order": "none"}, "notes_on_the_results": {"notes": ["Within 1.5 eV of the Fermi level the density of states, per eV and atom and averaged over about 0.1 eV, is highest (1.51) at the lower end of that range. Within 1.5 eV of the Fermi level it is lowest (0.35) at +0.30 eV."]}, "run_times": {"this_property": ["Our DFT code, r²SCAN single point with density of states (16 atoms, 252 k-points, 1,224-point k-mesh for the density of states): 89 s on 16 vCPUs (Intel Xeon)."]}}